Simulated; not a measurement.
{"formula": "PtPS", "space_group": "Pbcn", "property": "lattice thermal conductivity", "of": {"temperature_K": 600}, "method": {"name": "the phonons' Boltzmann equation by relaxation times, with three-phonon and isotope scattering, and wave-like tunnelling between branches, on forces from r²SCAN+rVV10", "program": "The DFT code and phono3py 4.13, with our own scripts for the force constants", "known_error": "In our tests near 300 K, some in PBEsol, crystals that were too anharmonic for this method or had imaginary modes came out at 0.3 to 4 times the measured value."}, "notes": ["The crystal is taken as perfectly ordered, and any mixing of its elements on one kind of site, as in a solid solution, would usually lower the conductivity, and greatly if their masses differ widely.", "The values leave out spin–orbit coupling.", "The remaining notes are on the crystal's structure and ground state.", "The gap in r²SCAN+rVV10 is typically 20 to 30% too narrow, by our tests."], "caution": "Some of these results are doubtful; see the notes after them.", "values": {"conductivity_W_per_m_K": null}, "structure": {"cell": {"a": 13.922, "b": 5.644, "c": 5.668}, "sites": [["Pt", "8d", 0.1095, 0.2461, 0.1584], ["P", "8d", 0.0793, 0.1311, 0.7825], ["S", "8d", 0.1498, 0.3653, 0.5453]], "relaxed_in": "r²SCAN+rVV10", "starting_structure": "a guess, made by putting other elements into another crystal's structure, and relaxing or resizing it with learned potentials"}, "ground_state": {"method": "r²SCAN+rVV10", "program": "dft", "energy_above_hull_meV_per_atom": 12, "magnetic_order": "none"}, "notes_on_the_results": {"notes": ["The conductivity isn't settled, since the fitted force constants give imaginary phonons, among them one of 4i cm⁻¹ at Γ, moving the atoms mostly along c, with 76% of its kinetic energy on Pt, 12% on S and 12% on P, which may be the fit's error or a real instability.", "With the imaginary modes simply left out, phono3py gives 16 W/(m K) at 600 K, as a mean over directions, with principal values from 1.9 to 26. That is by relaxation times and tunnelling, and without four-phonon scattering. It may be far off, and counts as no value. In our test in DFT, five real crystals with modes of up to 110i cm⁻¹ came out at 0.3 to 1.9 times their measured conductivities.", "Its harmonic spectrum, by frozen waves, leaves it unsettled whether any mode is imaginary. The lowest came out at 5i cm⁻¹ at Γ.", "The remaining notes are on the crystal's structure and ground state.", "Learned potentials relaxed some other structures of this formula and put them higher, and DFT didn't calculate them, so one may still be lower."]}, "run_times": {"this_property": ["Drawing of randomly displaced supercells: 3 s on 4 vCPUs (AMD EPYC).", "r²SCAN+rVV10 single point, 62 runs: from 9 s (120 atoms, 2 k-points) to 1.7 min (120 atoms, 2×2×2 k-mesh) on 16 vCPUs, summing to 30 min.", "r²SCAN DFPT permittivity and Born charges with their ground state (24 atoms, 32 k-points, further k-points of its own for the field's response): 1.9 min on 16 vCPUs (Intel Xeon).", "phono3py, harmonic phonons, after a fit of force constants to given forces (24 atoms, 243 q-points): 1.8 min on 16 vCPUs (AMD EPYC).", "phono3py, phonon Boltzmann transport by relaxation times with three-phonon scattering, after a fit of force constants to given forces (24 atoms, 243 q-points): 3.6 min on 16 vCPUs (AMD EPYC).", "Together these used 10 vCPU-hours."]}}